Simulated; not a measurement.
{"material": "CaCd", "space_group": "Pm-3m (221)", "method": "Plane-wave PAW DFT in our DFT code, on a perfect, fully ordered crystal, which may really be disordered, or stable only at another pressure or temperature. The main method, r²SCAN, relaxed it at 0 K within its space group, and searched its primitive cell for a lower electronic or magnetic state. Its Fermi surface is in r²SCAN, PBEsol, LAK (the meta-GGA of Lebeda, Aschebrock and Kümmel), HSE06 and r²SCAN with spin–orbit coupling, all from that structure and any moments, with no further search. Spin–orbit coupling is left out unless it's named. The interpolated bands were cut into sheets at a row of energies, for a thermal mean at 295 K, and Chambers's formula was summed over the electrons' semiclassical orbits on them, without magnetic breakdown. Except in any section on phonons, the scattering isn't calculated. Every state is assumed to have either the same mean free path λ or the same relaxation time, whose size then cancels from the weak-field Hall coefficient.", "definitions": "The Hall tensor R is that of E = (R B) × J, and is negative for electrons. Its mean is a third of its trace. The Hall density is 1/|eR|, from that mean, and counts the carriers only for a single round pocket. ρλ is the resistivity times an equal path, and its mean is that of the mean conductivity. The Hall mobility is the size of the mean R over the mean resistivity, so in an anisotropic metal it mixes directions. It's left out where the anisotropy is extreme, or puts it above the mobility for every choice of axes. The ballistic conductance is per area of the named plane. x lies along a, y in the plane of a and b, and z at right angles to both.", "tests": "Our tests, as shares of a Hall tensor's largest component (or of 0.5e-10 m³/C, if that is more), for assumed scattering: in the main method, finer meshes and sheets moved about 4,000 metals' tensors at 0 K by a median 0.3%, about one in 100 by over 10%, and the worst by 56%. Our own sum over the triangles stands in for the orbits where the usual sheets failed, where ρλ differs over tenfold between directions, or where the tensors at 0 and 295 K lie very far apart. In PBEsol, VASP with BoltzTraP2 repeated 131 cells of up to 8 atoms within a median 2.5% for equal paths and 5% for equal times, though a tenth were over about 20% off, and the worst 73%. The finer settings moved the mean transverse magnetoresistance at 100 T nm by a median 0.3% of itself and up to 20%, where it's over 0.001%. HSE06's k-mesh is twice as coarse as the others', and neither it nor the phonons' meshes were tested.", "lab_check": "Our Hall coefficients missed their lab check, which was fixed beforehand for equal paths. In 15 nonmagnetic compounds at room temperature, two of them silicides and none an aluminide, the main method's differed from the measured ones by a median 59%, with one sign wrong, and 5 of 14 elements' signs were wrong too. For equal times the compounds' differed by 57%, with no sign wrong. With the phonons' own scattering they differed by 39%, with no sign wrong, in the 14 that gave a value. Most of the measurements are of films or were read off figures, and three doubtful ones were left out. Other studies of three of our worst misses, which we looked for only afterwards, differ from those used by up to tenfold and lie nearer to ours, so these figures may overstate our errors up to twofold.", "series": ["The Ca–Cd system: Hall coefficients", "Crystals in Pm-3m with 1 Cd and 1 X in the primitive cell: Hall coefficients", "Crystals in Pm-3m with 1 Ca and 1 X in the primitive cell: Hall coefficients"], "doubts": ["Some of these results are doubtful; see the notes after them."], "with_the_phonons'_scattering": {"method": "The linearised Boltzmann equation was solved at 295 K, at each functional's own 0 K lattice and without spin–orbit coupling, with harmonic phonons and their couplings from density-functional perturbation theory. It leaves out thermal expansion, anharmonicity, defects and all other scattering. The mean free path is ρλ over the resistivity, averaged over three axes.", "by_method": {"r²SCAN": {"Hall_coefficient_1e-10_m3_C": 0.295, "resistivity_uohm_cm": 10.6, "mean_free_path_nm": 9.96, "Hall_mobility_cm2_V_s": 2.8, "cell_lengths_A": [3.818, 3.818, 3.818]}, "PBEsol": {"Hall_coefficient_1e-10_m3_C": 0.58, "resistivity_uohm_cm": 10.8, "mean_free_path_nm": 9.84, "Hall_mobility_cm2_V_s": 5.4, "cell_lengths_A": [3.77, 3.77, 3.77]}, "RPBE": {"Hall_coefficient_1e-10_m3_C": 0.288, "resistivity_uohm_cm": 10.5, "mean_free_path_nm": 10.6, "Hall_mobility_cm2_V_s": 2.8, "cell_lengths_A": [3.92, 3.92, 3.92]}}, "the_resistivity's_lab_check": "This method missed its lab check. At room temperature the main method differed from the measured phonon-limited resistivities of 10 compounds by a factor of 1.6 on average (7 too low). Studies of one compound can differ by 70%. It differed from 16 less certain values, most of which include defects' resistance, by a factor of 1.9 on average (15 too low)."}, "Hall_coefficient_at_295_K_for_assumed_scattering_1e-10_m3_C": {"r²SCAN": {"equal_mean_free_paths": 0.47, "equal_relaxation_times": -0.045}, "PBEsol": {"equal_mean_free_paths": 0.557, "equal_relaxation_times": 0.182}, "LAK": {"equal_mean_free_paths": 0.422, "equal_relaxation_times": -0.13}, "HSE06": {"equal_mean_free_paths": 0.383, "equal_relaxation_times": -0.159}, "r²SCAN with spin–orbit coupling": {"equal_mean_free_paths": 0.441, "equal_relaxation_times": -0.031}}, "its_mean_for_equal_paths": {"sign": "All 5 methods with a value have it positive, though they share that assumption.", "range_across_methods_1e-10_m3_C": 0.174, "as_percent_of_their_mean_size": 38.0, "equal_times_give_the_opposite_sign_in": ["LAK", "HSE06"]}, "from_that_mean": {"r²SCAN": {"sign": "as of holes", "Hall_density_1e22_per_cm3": 13.3, "Hall_density_per_atom": 3.7, "Hall_mobility_for_each_nm_of_path_cm2_V_s": 0.444}, "PBEsol": {"sign": "as of holes", "Hall_density_1e22_per_cm3": 11.2, "Hall_density_per_atom": 3.12, "Hall_mobility_for_each_nm_of_path_cm2_V_s": 0.515}, "r²SCAN with spin–orbit coupling": {"sign": "as of holes", "Hall_density_1e22_per_cm3": 14.2, "Hall_density_per_atom": 3.94, "Hall_mobility_for_each_nm_of_path_cm2_V_s": 0.407}}, "by_band_in_r²SCAN_for_equal_paths": {"about": "The bands near the Fermi level, upwards in energy, but for those with next to no part. Two that a screw axis sticks together on a face of the zone count as one.", "bands": [{"percent_of_the_conductivity": 48.3, "part_of_the_mean_Hall_coefficient_1e-10_m3_C": 1.22}, {"percent_of_the_conductivity": 51.7, "part_of_the_mean_Hall_coefficient_1e-10_m3_C": -0.754}]}, "magnetoresistance": {"about": "The rise of the resistivity in a field, in % and to no finer than 0.001, for equal paths. It depends only on the field times the path. A mean is over fields and currents along x, y and z. These values have no lab check.", "transverse_mean": {"r²SCAN": {"100 T nm": 1.7, "1000 T nm": 30.0}, "PBEsol": {"100 T nm": 1.7, "1000 T nm": 30.0}, "LAK": {"100 T nm": 1.8, "1000 T nm": 30.0}, "HSE06": {"100 T nm": 1.8, "1000 T nm": 31.0}, "r²SCAN with spin–orbit coupling": {"100 T nm": 1.5, "1000 T nm": 29.0}}, "longitudinal_mean": {"r²SCAN": {"100 T nm": 0.33, "1000 T nm": 5.0}, "PBEsol": {"100 T nm": 0.34, "1000 T nm": 5.3}, "LAK": {"100 T nm": 0.33, "1000 T nm": 5.1}, "HSE06": {"100 T nm": 0.39, "1000 T nm": 6.1}, "r²SCAN with spin–orbit coupling": {"100 T nm": 0.2, "1000 T nm": 4.5}}}, "Fermi_surface": {"r²SCAN": {"rho_lambda_1e-16_ohm_m2": 10.6, "mean_speed_1e5_m_s": 9.07, "ballistic_conductance_1e15_S_m2": {"(001)": 0.608, "(110)": 0.723, "(111)": 0.781}}, "PBEsol": {"rho_lambda_1e-16_ohm_m2": 10.8, "mean_speed_1e5_m_s": 8.17, "ballistic_conductance_1e15_S_m2": {"(001)": 0.597, "(110)": 0.707, "(111)": 0.761}}, "LAK": {"rho_lambda_1e-16_ohm_m2": 10.5, "mean_speed_1e5_m_s": 9.32, "ballistic_conductance_1e15_S_m2": {"(001)": 0.614, "(110)": 0.731, "(111)": 0.787}}, "HSE06": {"rho_lambda_1e-16_ohm_m2": 10.4, "mean_speed_1e5_m_s": 10.4, "ballistic_conductance_1e15_S_m2": {"(001)": 0.625, "(110)": 0.738, "(111)": 0.795}}, "r²SCAN with spin–orbit coupling": {"rho_lambda_1e-16_ohm_m2": 10.8, "mean_speed_1e5_m_s": 8.89, "ballistic_conductance_1e15_S_m2": {"(001)": 0.591, "(110)": 0.705, "(111)": 0.763}}}, "at_0_K": {"Hall_coefficient_1e-10_m3_C": {"r²SCAN": {"equal_mean_free_paths": 0.47, "equal_relaxation_times": -0.042}}, "largest_change_of_a_component_with_finer_meshes_and_sheets_in_r²SCAN": {"equal_mean_free_paths": {"1e-10_m3_C": 0.004, "percent_of_the_largest_component": 0.9}, "equal_relaxation_times": {"1e-10_m3_C": 0.001, "percent_of_the_largest_component": 3.0}}}, "copper_calculated_likewise": {"Hall_coefficient_at_295_K_1e-10_m3_C": {"with_the_phonons'_scattering": {"r²SCAN": -0.399, "PBEsol": -0.389, "RPBE": -0.477}, "equal_mean_free_paths": {"r²SCAN": -0.357, "PBEsol": -0.358, "LAK": -0.35, "HSE06": -0.375}, "equal_relaxation_times": {"r²SCAN": -0.452, "PBEsol": -0.453, "LAK": -0.444, "HSE06": -0.472}}, "transverse_magnetoresistance_at_100_T_nm_percent": {"r²SCAN": 0.027, "PBEsol": 0.027, "LAK": 0.027, "HSE06": 0.028}}, "structure_in_r²SCAN": {"conventional_cell": {"lengths_A": [3.8181, 3.8181, 3.8181], "angles_deg": [90.0, 90.0, 90.0]}, "primitive_vectors_A": [[3.8181, 0.0, 0.0], [0.0, 3.8181, 0.0], [0.0, 0.0, 3.8181]], "fractional_sites": [["Ca", 0.0, 0.0, 0.0], ["Cd", 0.5, 0.5, 0.5]]}, "notes_on_the_results": {"doubts": ["In r²SCAN its bands' parts of the mean Hall coefficient for equal paths nearly cancel, so unequal scattering could change even its sign."]}, "run_times": ["r²SCAN relaxation of the crystal, with a search for lower electronic states, in our DFT code (2 atoms): 16 s on 32 vCPUs (Intel Xeon).", "r²SCAN Fermi sheets at 295 K, with their orbits in a magnetic field, in our DFT code (2 atoms): 115 s on 16 vCPUs (AMD EPYC 9R45).", "r²SCAN Fermi sheets at 0 K, with their orbits in a magnetic field, in our DFT code, 2 runs (2 atoms): 22 to 26 s each on 16 vCPUs (Intel Xeon).", "PBEsol Fermi sheets at 295 K, with their orbits in a magnetic field, in our DFT code (2 atoms): 231 s on 16 vCPUs (Intel Xeon).", "LAK Fermi sheets at 295 K, with their orbits in a magnetic field, in our DFT code (2 atoms): 113 s on 16 vCPUs (AMD EPYC 9755).", "HSE06 Fermi sheets at 295 K, with their orbits in a magnetic field, in our DFT code (2 atoms): 118 s on 16 vCPUs (Intel Xeon).", "r²SCAN with spin–orbit coupling Fermi sheets at 295 K, with their orbits in a magnetic field, in our DFT code (2 atoms): 151 s on 16 vCPUs (Intel Xeon).", "r²SCAN phonons and their Hall coefficient, in our DFT code (2 atoms): 349 s on 32 vCPUs (AMD EPYC 9755).", "PBEsol relaxation of the crystal, with a search for lower electronic states, in our DFT code (2 atoms): 20 s on 32 vCPUs (Intel Xeon).", "PBEsol phonons and their Hall coefficient, in our DFT code (2 atoms): 137 s on 32 vCPUs (AMD EPYC).", "RPBE relaxation of the crystal, with a search for lower electronic states, in our DFT code (2 atoms): 12 s on 32 vCPUs (AMD EPYC).", "RPBE phonons and their Hall coefficient, in our DFT code (2 atoms): 139 s on 32 vCPUs (AMD EPYC)."]}